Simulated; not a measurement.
{"formula": "AuGe(PO4)2", "space_group": "C2/m", "property": "band gap and magnetic moments under pressure", "method": {"name": "r²SCAN, from cells of slightly less and more volume with the shape and atoms relaxed, at 0 K", "program": "dft", "known_error": "In our tests of r²SCAN on nine mostly stiff crystals without moments, the gap's dE/d ln V was on average 1.0 eV from the measured one and its dE/dP 7 meV per GPa, though a soft crystal's error per GPa can be many times that, and those tests say nothing of a magnet's slopes."}, "notes": ["The slopes leave out spin–orbit coupling, which can change them.", "The remaining notes are on the crystal's structure and ground state.", "r²SCAN can choose the wrong magnetic order, or give one to a crystal that really has none."], "caution": "Some of these results are doubtful; see the notes after them.", "values": {"gap_slope_with_pressure_meV_per_GPa": null, "gap_slope_with_log_volume_eV": null, "least_direct_gap_slope_with_log_volume_eV": null, "log_moment_slope_with_log_volume": null, "hydrostatic_bulk_modulus_GPa": null}, "structure": {"cell": {"a": 7.953, "b": 5.13, "c": 7.109, "beta": 95.68}, "sites": [["Au", "2a", 0, 0, 0], ["Ge", "2c", 0, 0, 0.5], ["P", "4i", 0.3362, 0, 0.2901], ["O", "4i", 0.2218, 0, 0.4493], ["O", "4i", 0.2486, 0, 0.0906], ["O", "8j", 0.0478, 0.2553, 0.6898]], "relaxed_in": "r²SCAN", "starting_structure": "a calculated one from the Alexandria database"}, "ground_state": {"method": "r²SCAN", "program": "dft", "energy_above_hull_meV_per_atom": 82, "band_gap_eV": 0.76, "band_gap_with_spin_orbit_eV": 0.71, "magnetic_order": "antiferromagnetic"}, "notes_on_the_results": {"notes": ["Under pressure the cell has a strain that costs next to nothing, so no slope is given.", "Its elastic constants didn't settle whether the structure is mechanically stable, and these results are for it with its symmetry kept.", "The remaining notes are on the crystal's structure and ground state.", "Without a U, the gap in r²SCAN of a compound with moments on an open d shell can be several times too narrow."]}, "run_times": {"this_property": ["r²SCAN relaxation in a fixed cell, 7 runs (24 atoms, 160 k-points, spin-polarised): from 89 s to 2.5 min (both of those: 8 steps) on 16 vCPUs (Intel Xeon), summing to 12 min."]}}